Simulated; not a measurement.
{"formula": "TlAuNpTe3", "space_group": "P2_1/m", "property": "band gap", "method": {"name": "HSE06, without phonons or spin–orbit coupling", "program": "dft", "known_error": "In our tests HSE06 left no gap in two magnets that are measured to have one of about 1 eV or more."}, "notes": ["The calculation keeps the crystal's symmetry, so it could miss a gap that needs orbitals or charges to order, or atoms to pair.", "The remaining notes are on the crystal's structure and ground state.", "A partly filled 5f shell has several states in r²SCAN, and a calculation can end in one that is up to 0.1 eV per atom above the lowest, with another gap and another ranking of the magnetic orders. In our tests, r²SCAN's volumes for metals with moments on uranium, plutonium or americium ran from 6% too small to 15% too large.", "The ground state's moments on neptunium are the spins alone, without the orbital moments that spin–orbit coupling brings. The real moments on neptunium, and their order, may be quite different, and in many such metals they vanish.", "DFT can miss strong correlation in the 5f bands of neptunium, so the real states at the Fermi level may be quite different.", "r²SCAN+rVV10 can give a metal moments that are too large, or that the real one lacks, and can choose the wrong order."], "caution": "Some of these results are doubtful; see the notes after them.", "values": {"band_gap_eV": 0.0}, "structure": {"cell": {"a": 9.466, "b": 4.324, "c": 10.042, "beta": 108.62}, "sites": [["Tl", "2e", 0.1975, 0.25, 0.2302], ["Au", "2e", 0.0905, 0.25, 0.5855], ["Np", "2e", 0.6823, 0.25, 0.1622], ["Te", "2e", 0.0989, 0.25, 0.8683], ["Te", "2e", 0.5516, 0.25, 0.8364], ["Te", "2e", 0.7622, 0.25, 0.4821]], "relaxed_in": "r²SCAN+rVV10", "starting_structure": "a calculated one from the Alexandria database"}, "ground_state": {"method": "r²SCAN+rVV10", "program": "dft", "energy_above_hull_meV_per_atom": 47, "band_gap_eV": 0.0, "band_gap_with_spin_orbit_eV": 0.0, "magnetic_order": "ferromagnetic", "kind_of_order_is_decided_in_this_method": false}, "notes_on_the_results": {"notes": ["Neither spin has a gap at the Fermi level in HSE06.", "HSE06's state is the lower of two that were found with the d or f orbitals filled differently, by 5 meV per atom.", "The remaining notes are on the crystal's structure and ground state.", "The magnetic order is undecided, since the lowest states are too close to rank with confidence."]}, "run_times": {"this_property": ["HSE06 single point with band energies, 2 runs (12 atoms, 48 k-points, bands at 9 k-points, spin-polarised): 15 to 32 min each on 32 vCPUs (Intel Xeon).", "PBEsol+U single point, 3 runs (12 atoms, 8 k-points, spin-polarised): 36 s to 1.8 min each on 4 vCPUs (Intel Xeon), summing to 3.6 min.", "PBEsol+U search for the lowest filling of the orbitals (12 atoms, 8 k-points, spin-polarised, light settings): 3.2 min on 4 vCPUs (Intel Xeon).", "Together these used 25 vCPU-hours."]}}